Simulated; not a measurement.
{"formula": "MnCoRhSi", "space_group": "F-43m", "property": "magnetic moments under pressure", "method": {"name": "r²SCAN, from cells of slightly less and more volume with the shape and atoms relaxed, at 0 K", "program": "dft", "known_error": "In our tests of r²SCAN on three strongly magnetic metals, the net moment's fall with pressure was within 12% of the measured one in two of them, but three times too small in YFe₂, and in 29 crystals whose d ln m/d ln V was 1 or more, another meta-GGA found no magnetic order in half, and typically differed by a factor of two in the rest."}, "notes": ["The remaining notes are on the crystal's structure and ground state.", "r²SCAN puts the magnetic metals Cr, Fe and Co too low in energy beside many of their compounds, so one that has been made can seem unstable, most of all where that element is among its competing phases.", "r²SCAN can give a metal moments that are too large, or that the real one lacks, and can choose the wrong order."], "values": {"log_moment_slope_with_log_volume": 0.3, "hydrostatic_bulk_modulus_GPa": 222}, "structure": {"cell": {"a": 5.796}, "sites": [["Mn", "4a", 0, 0, 0], ["Co", "4c", 0.25, 0.25, 0.25], ["Rh", "4d", 0.75, 0.75, 0.75], ["Si", "4b", 0.5, 0.5, 0.5]], "relaxed_in": "r²SCAN", "starting_structure": "a calculated one from the Open Quantum Materials Database"}, "ground_state": {"method": "r²SCAN", "program": "dft", "energy_above_hull_meV_per_atom": 21, "magnetic_order": "ferromagnetic"}, "notes_on_the_results": {"notes": ["With 2% less and more volume (steps of 0.02 in ln V), and the shape and atoms relaxed, in the same magnetic order, the pressure changes by +4.66 and −4.22 GPa, which is a bulk modulus of 222 GPa.", "The integral of the spin density's size, which is 1.40 μB per atom, changes by −0.59% when squeezed and by +0.62% when stretched, so d ln m/d ln V is 0.30. The net moment changes by −0.001 and +0.003 μB per formula unit."]}, "run_times": {"this_property": ["r²SCAN relaxation in a fixed cell, 3 runs (4 atoms, 16×16×16 k-mesh, spin-polarised, 1 step): 9 to 10 s each on 16 vCPUs (AMD EPYC), summing to 28 s."]}}